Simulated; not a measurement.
{"series": "Ions by the loss of X from CClIX, in the gas", "what_changes": "the ligand X", "about": "These values are gathered from the members' own records, and the series may have further members that aren't given here. A pair of members is compared in the methods that have both. The methods disagree on it if two put it in opposite orders, each by more than any stated margin, and it's otherwise too close to tell if one is within that margin. Signs are counted likewise. A percentage is null where the mean size is within the margin. Agreement between methods doesn't show that they're right.", "quantities": [{"quantity": "the threshold at 0 K of dissociative attachment, with the electron on what is lost, in eV", "methods_and_checks": ["A threshold is the least energy that an electron has to bring for the parts at rest, with no barrier or resonance calculated, and a negative one means that the step gives out energy. Single points in PySCF, in a triple-zeta basis with diffuse functions (quadruple zeta for CCSD(T)), on ωB97X-D3(BJ) structures, with a shared spin–orbit shift and, unless the value is vertical, zero-point energy. A member may never have been made. Each ion has the lowest form that any start reached. Other isomers weren't searched for, and may lie lower. Thresholds of attachment aren't checked against measurements."], "members": [{"member": "e⁻ + CHClI → CClI + H⁻ (X = H)", "ωB97M-V": 3.03, "PBE0-D3(BJ)": 3.29, "r²SCAN-D4": 3.16, "B2GP-PLYP-D3(BJ)": 3.28, "CCSD(T)": 2.99}, {"member": "e⁻ + CFClI → CClI + F⁻ (X = F)", "ωB97M-V": 0.96, "PBE0-D3(BJ)": 1.19, "r²SCAN-D4": 1.16, "B2GP-PLYP-D3(BJ)": 0.92, "CCSD(T)": 0.81}, {"member": "e⁻ + CClBrI → CClI + Br⁻ (X = Br)", "ωB97M-V": -0.93, "PBE0-D3(BJ)": -0.68, "r²SCAN-D4": -0.81, "B2GP-PLYP-D3(BJ)": -0.82, "CCSD(T)": -1.0}], "agreement": {"margin": 0.05, "all methods": {"on_each_member's_sign": {"agree": 3, "disagree": 0}, "on_each_pair's_order": {"agree": 3, "disagree": 0}}, "PBE0-D3(BJ) against ωB97M-V": {"on_each_member's_sign": {"agree": 3, "disagree": 0}, "on_each_pair's_order": {"agree": 3, "disagree": 0}, "mean_difference": 0.247, "mean_absolute_difference_as_percent_of_the_mean_size": 15.0, "mean_absolute_difference_in_changes_between_members_as_percent_of_their_mean_size": 0.8}, "r²SCAN-D4 against ωB97M-V": {"on_each_member's_sign": {"agree": 3, "disagree": 0}, "on_each_pair's_order": {"agree": 3, "disagree": 0}, "mean_difference": 0.15, "mean_absolute_difference_as_percent_of_the_mean_size": 9.1, "mean_absolute_difference_in_changes_between_members_as_percent_of_their_mean_size": 2.0}, "B2GP-PLYP-D3(BJ) against ωB97M-V": {"on_each_member's_sign": {"agree": 3, "disagree": 0}, "on_each_pair's_order": {"agree": 3, "disagree": 0}, "mean_difference": 0.107, "mean_absolute_difference_as_percent_of_the_mean_size": 8.1, "mean_absolute_difference_in_changes_between_members_as_percent_of_their_mean_size": 7.3}, "CCSD(T) against ωB97M-V": {"on_each_member's_sign": {"agree": 3, "disagree": 0}, "on_each_pair's_order": {"agree": 3, "disagree": 0}, "mean_difference": -0.0867, "mean_absolute_difference_as_percent_of_the_mean_size": 5.3, "mean_absolute_difference_in_changes_between_members_as_percent_of_their_mean_size": 2.8}}}, {"quantity": "the threshold at 0 K of dissociative ionisation, in eV", "methods_and_checks": ["A threshold is the least energy that an electron has to bring for the parts at rest, with no barrier or resonance calculated, and a negative one means that the step gives out energy. Single points in PySCF, in a triple-zeta basis with diffuse functions (quadruple zeta for CCSD(T)), on ωB97X-D3(BJ) structures, with a shared spin–orbit shift and, unless the value is vertical, zero-point energy. A member may never have been made. Each ion has the lowest form that any start reached. Other isomers weren't searched for, and may lie lower. The check that follows covers only the members that are marked as within it. On 16 measured thresholds of dissociative ionisation (of halomethanes, three hydrides and three carbonyls), ωB97M-V is off by a mean of 0.25 eV (2.1%), which passes the limit of 3% that was set beforehand, as do its trends."], "members": [{"member": "e⁻ + CHClI → CClI⁺ + H + 2 e⁻ (X = H)", "ωB97M-V": 12.38, "PBE0-D3(BJ)": 12.29, "r²SCAN-D4": 12.21, "B2GP-PLYP-D3(BJ)": 12.22, "CCSD(T)": 12.32}, {"member": "e⁻ + CFClI → CClI⁺ + F + 2 e⁻ (X = F)", "ωB97M-V": 12.89, "PBE0-D3(BJ)": 12.82, "r²SCAN-D4": 12.81, "B2GP-PLYP-D3(BJ)": 12.7, "CCSD(T)": 12.76}, {"member": "e⁻ + CClBrI → CClI⁺ + Br + 2 e⁻ (X = Br)", "ωB97M-V": 10.9, "PBE0-D3(BJ)": 10.99, "r²SCAN-D4": 10.89, "B2GP-PLYP-D3(BJ)": 10.85, "CCSD(T)": 10.87}], "agreement": {"margin": 0.05, "all methods": {"on_each_member's_sign": {"agree": 3, "disagree": 0}, "on_each_pair's_order": {"agree": 3, "disagree": 0}}, "PBE0-D3(BJ) against ωB97M-V": {"on_each_member's_sign": {"agree": 3, "disagree": 0}, "on_each_pair's_order": {"agree": 3, "disagree": 0}, "mean_difference": -0.0233, "mean_absolute_difference_as_percent_of_the_mean_size": 0.7, "mean_absolute_difference_in_changes_between_members_as_percent_of_their_mean_size": 9.0}, "r²SCAN-D4 against ωB97M-V": {"on_each_member's_sign": {"agree": 3, "disagree": 0}, "on_each_pair's_order": {"agree": 3, "disagree": 0}, "mean_difference": -0.0867, "mean_absolute_difference_as_percent_of_the_mean_size": 0.7, "mean_absolute_difference_in_changes_between_members_as_percent_of_their_mean_size": 8.0}, "B2GP-PLYP-D3(BJ) against ωB97M-V": {"on_each_member's_sign": {"agree": 3, "disagree": 0}, "on_each_pair's_order": {"agree": 3, "disagree": 0}, "mean_difference": -0.133, "mean_absolute_difference_as_percent_of_the_mean_size": 1.1, "mean_absolute_difference_in_changes_between_members_as_percent_of_their_mean_size": 7.0}, "CCSD(T) against ωB97M-V": {"on_each_member's_sign": {"agree": 3, "disagree": 0}, "on_each_pair's_order": {"agree": 3, "disagree": 0}, "mean_difference": -0.0733, "mean_absolute_difference_as_percent_of_the_mean_size": 0.6, "mean_absolute_difference_in_changes_between_members_as_percent_of_their_mean_size": 5.0}}}, {"quantity": "the threshold at 0 K of dissociative attachment, with the electron on what remains, in eV", "methods_and_checks": ["A threshold is the least energy that an electron has to bring for the parts at rest, with no barrier or resonance calculated, and a negative one means that the step gives out energy. Single points in PySCF, in a triple-zeta basis with diffuse functions (quadruple zeta for CCSD(T)), on ωB97X-D3(BJ) structures, with a shared spin–orbit shift and, unless the value is vertical, zero-point energy. A member may never have been made. Each ion has the lowest form that any start reached. Other isomers weren't searched for, and may lie lower. Thresholds of attachment aren't checked against measurements."], "members": [{"member": "e⁻ + CHClI → CClI⁻ + H (X = H)", "ωB97M-V": 1.86, "PBE0-D3(BJ)": 1.82, "r²SCAN-D4": 1.72, "B2GP-PLYP-D3(BJ)": 1.82, "CCSD(T)": 1.78}, {"member": "e⁻ + CFClI → CClI⁻ + F (X = F)", "ωB97M-V": 2.37, "PBE0-D3(BJ)": 2.36, "r²SCAN-D4": 2.32, "B2GP-PLYP-D3(BJ)": 2.3, "CCSD(T)": 2.23}, {"member": "e⁻ + CClBrI → CClI⁻ + Br (X = Br)", "ωB97M-V": 0.38, "PBE0-D3(BJ)": 0.53, "r²SCAN-D4": 0.4, "B2GP-PLYP-D3(BJ)": 0.45, "CCSD(T)": 0.34}], "agreement": {"margin": 0.05, "all methods": {"on_each_member's_sign": {"agree": 3, "disagree": 0}, "on_each_pair's_order": {"agree": 3, "disagree": 0}}, "PBE0-D3(BJ) against ωB97M-V": {"on_each_member's_sign": {"agree": 3, "disagree": 0}, "on_each_pair's_order": {"agree": 3, "disagree": 0}, "mean_difference": 0.0333, "mean_absolute_difference_as_percent_of_the_mean_size": 4.3, "mean_absolute_difference_in_changes_between_members_as_percent_of_their_mean_size": 9.5}, "r²SCAN-D4 against ωB97M-V": {"on_each_member's_sign": {"agree": 3, "disagree": 0}, "on_each_pair's_order": {"agree": 3, "disagree": 0}, "mean_difference": -0.0567, "mean_absolute_difference_as_percent_of_the_mean_size": 4.6, "mean_absolute_difference_in_changes_between_members_as_percent_of_their_mean_size": 8.0}, "B2GP-PLYP-D3(BJ) against ωB97M-V": {"on_each_member's_sign": {"agree": 3, "disagree": 0}, "on_each_pair's_order": {"agree": 3, "disagree": 0}, "mean_difference": -0.0133, "mean_absolute_difference_as_percent_of_the_mean_size": 3.9, "mean_absolute_difference_in_changes_between_members_as_percent_of_their_mean_size": 7.0}, "CCSD(T) against ωB97M-V": {"on_each_member's_sign": {"agree": 3, "disagree": 0}, "on_each_pair's_order": {"agree": 3, "disagree": 0}, "mean_difference": -0.0867, "mean_absolute_difference_as_percent_of_the_mean_size": 5.6, "mean_absolute_difference_in_changes_between_members_as_percent_of_their_mean_size": 5.0}}}]}